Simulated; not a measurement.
{"formula": "TiMnRh4Zn2", "space_group": "P4/mmm", "property": "plasma frequency and Fermi velocity", "method": {"name": "r²SCAN", "program": "The DFT code and BoltzTraP2 26.3.1", "known_error": "In our tests on 28 metals, its plasma frequencies missed the measured ones by 13% in the median and were mostly too high, most of all in the magnets Fe and FeSn, at 1.7 and 2.6 times the measured."}, "notes": ["BoltzTraP2 interpolated the bands from 1110 irreducible k-points. The sums over the Fermi surface are at 300 K, without spin–orbit coupling, averaged over magnetic domains. The plasma frequency is Drude's, unscreened. All electrons are taken to have one mean free path λ, which isn't calculated. Correlations that make electrons heavier are left out.", "These are the figures of the magnetic order that is given, and can change much with that order.", "The remaining notes are on the crystal's structure and ground state.", "r²SCAN can give a metal moments that are too large, or that the real one lacks, and can choose the wrong order."], "values": {"plasma_frequency_eV": 3.1, "rms_fermi_velocity_1e5_m_per_s": 3.32, "resistivity_times_mean_free_path_1e-16_ohm_m2": 18.1, "lowest_plasma_frequency_eV": 2.82, "highest_plasma_frequency_eV": 3.23, "resistivity_times_mean_free_path_along_best_axis_1e-16_ohm_m2": 16.6, "resistivity_times_mean_free_path_along_worst_axis_1e-16_ohm_m2": 22.1}, "structure": {"cell": {"a": 4.259, "c": 6.032}, "sites": [["Ti", "1a", 0, 0, 0], ["Mn", "1d", 0.5, 0.5, 0.5], ["Rh", "4i", 0, 0.5, 0.2497], ["Zn", "1b", 0, 0, 0.5], ["Zn", "1c", 0.5, 0.5, 0]], "relaxed_in": "r²SCAN", "starting_structure": "a calculated one from the Open Quantum Materials Database"}, "ground_state": {"method": "r²SCAN", "program": "dft", "energy_above_hull_meV_per_atom": 0, "magnetic_order": "antiferromagnetic"}, "notes_on_the_results": {"notes": ["The plasma frequency is 3.23 eV in the ab plane and 2.82 along c, with a root mean square of 3.10. On their own k-mesh, these sums have 0.46 states per eV and atom at the Fermi level.", "The resistivity times λ is 16.6 × 10⁻¹⁶ Ω m² in the ab plane and 22.1 along c, with a harmonic mean of 18.1."]}, "run_times": {"this_property": ["r²SCAN single point with band energies, 10 runs (16 atoms, 384 k-points, spin-polarised): from 31 s (bands at 64 k-points) to 90 s (bands at 320 k-points) on 16 vCPUs (AMD EPYC), summing to 10 min.", "BoltzTraP2, band interpolation and Boltzmann transport, 4 runs (16 atoms): from 5 s (16 bands, 64 irreducible k-points) to 15 s (18 bands, 1,110 irreducible k-points) on 4 vCPUs (AMD EPYC), summing to 32 s.", "Together these used 2.8 vCPU-hours."]}}